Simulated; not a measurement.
{"formula": "MnFeSbO6", "space_group": "P4_2nm", "property": "lattice thermal conductivity", "of": {"temperature_K": 600}, "method": {"name": "the phonons' Boltzmann equation with three-phonon, four-phonon and isotope scattering but none by spins, and wave-like tunnelling between branches, on forces from r²SCAN+U", "program": "The DFT code, phono3py 4.13 and FourPhonon 1.3, with our own scripts for the force constants", "known_error": "In our test of r²SCAN near 300 K on 44 crystals that are bonded in three dimensions, it lay typically 13% above single crystals' measured values and 50% above polycrystals', and one in ten was off by a factor of 2. None of those was a metal or a magnet, or held hydrogen."}, "notes": ["The conductivity is a mean over directions, for the perfect lattice as it is at 0 K, whether or not that survives to this temperature.", "The force constants were fitted to the forces in 40 randomly displaced supercells, with Born charges found by perturbation theory with PBEsol+U, on the crystal as relaxed in that, with a U of 3.5 eV on Fe and 3.9 eV on Mn.", "The strongest bonds set the cubic forces' share, which says little of a loosely held atom.", "The carriers' medians are weighted by the heat that each mode carries, and that of the free path needn't be the product of the other two. These medians follow whichever modes still carry the heat, so more scattering can raise them.", "Branches are counted from the lowest at each wavevector.", "The phonons' mesh has 405 wavevectors, and a listed mode's share of the heat is that of all its equivalent wavevectors together. The modes nearest Γ also stand for the longer waves that the mesh misses, so their shares, and those of the lowest frequencies, depend on the mesh.", "Tunnelling between branches is in the conductivity, and is left out of the shares of the heat and of the medians.", "The crystal is taken as perfectly ordered, and any mixing of its elements on one kind of site, as in a solid solution, would usually lower the conductivity, and greatly if their masses differ widely.", "The heat capacity and the diffusivity too are the vibrations' alone.", "Wavevectors q are in the reciprocal axes of the conventional cell.", "The values leave out spin–orbit coupling.", "The remaining notes are on the crystal's structure and ground state.", "In our tests on oxides, the gap in r²SCAN with a U missed measured ones by 0.5 eV on average, and was about as often too wide as too narrow.", "r²SCAN+U can choose the wrong magnetic order, or give one to a crystal that really has none."], "structure": {"cell": {"a": 4.563, "c": 9.05}, "sites": [["Mn", "2a", 0, 0, 0], ["Fe", "2a", 0, 0, 0.3322], ["Sb", "2a", 0, 0, 0.6654], ["O", "4c", 0.192, 0.192, 0.1604], ["O", "4c", 0.1896, 0.1896, 0.8381], ["O", "4c", 0.2028, 0.2028, 0.501]], "relaxed_in": "r²SCAN+U (U = 1.7 eV on Mn and 2.5 eV on Fe)", "starting_structure": "a guess, made by putting other elements into another crystal's structure, and relaxing or resizing it with learned potentials"}, "values": {"conductivity_W_per_m_K": 11, "conductivity_by_axis_W_per_m_K": {"a": 10, "b": 10, "c": 12}, "isotopically_pure_conductivity_W_per_m_K": 11, "conductivity_in_100_nm_grains_W_per_m_K": 7.3, "conductivity_by_axis_within_one_100_nm_grain_W_per_m_K": {"a": 7.2, "b": 7.2, "c": 7.7}, "frequency_below_which_heat_is_carried_in_100_nm_grains_cm-1": {"50%": 114, "90%": 286}, "percent_of_heat_by_the_lowest_three_branches_in_100_nm_grains": 61, "lattice_thermal_diffusivity_mm2_per_s": 3.0, "isochoric_heat_capacity_MJ_per_m3_K": 3.61, "heat_carriers": {"median_free_path_nm": 34, "median_speed_km_per_s": 4.1, "median_lifetime_ps": 7.2, "percent_of_heat_capacity_that_carries_half_the_heat": 0.82}, "frequency_below_which_heat_is_carried_cm-1": {"50%": 93, "90%": 242}, "percent_of_heat_by_frequency_cm-1": {"0 to 50": 17, "50 to 100": 38, "100 to 150": 25, "150 to 200": 7, "200 to 250": 3, "250 to 300": 4, "300 to 350": 2, "over 350": 3}, "percent_of_heat_by_branch": {"1": 33, "2": 18, "3": 20, "4": 4, "5": 6, "6": 2, "7 to 54": 16}, "modes_that_carry_the_most_heat": [{"branch": 3, "at": "q = (1/9, 0, 1/5)", "equivalent_wavevectors": 8, "frequency_cm-1": 88, "speed_km_per_s": 8.0, "lifetime_ps": 11, "percent_of_heat": 4.9}, {"branch": 3, "at": "q = (0, 0, 1/5)", "equivalent_wavevectors": 2, "frequency_cm-1": 65, "speed_km_per_s": 8.7, "lifetime_ps": 32, "percent_of_heat": 4.4}, {"branch": 1, "at": "q = (1/9, 0, 0)", "equivalent_wavevectors": 4, "frequency_cm-1": 37, "speed_km_per_s": 4.5, "lifetime_ps": 49, "percent_of_heat": 4.1}, {"branch": 1, "at": "q = (1/9, 0, 1/5)", "equivalent_wavevectors": 8, "frequency_cm-1": 46, "speed_km_per_s": 4.1, "lifetime_ps": 29, "percent_of_heat": 3.4}, {"branch": 3, "at": "q = (1/9, 0, 0)", "equivalent_wavevectors": 4, "frequency_cm-1": 56, "speed_km_per_s": 6.8, "lifetime_ps": 18, "percent_of_heat": 3.4}, {"branch": 1, "at": "q = (1/9, 1/9, 1/5)", "equivalent_wavevectors": 8, "frequency_cm-1": 47, "speed_km_per_s": 3.8, "lifetime_ps": 26, "percent_of_heat": 2.4}, {"branch": 1, "at": "q = (2/9, 1/9, 1/5)", "equivalent_wavevectors": 16, "frequency_cm-1": 72, "speed_km_per_s": 4.4, "lifetime_ps": 11, "percent_of_heat": 2.2}, {"branch": 2, "at": "q = (0, 0, 1/5)", "equivalent_wavevectors": 2, "frequency_cm-1": 34, "speed_km_per_s": 4.5, "lifetime_ps": 55, "percent_of_heat": 2.0}], "heat_capacity_weighted_anharmonic_linewidth_percent_of_frequency": 2.0, "cubic_forces_at_classical_thermal_displacements_percent_of_harmonic": 18, "four_phonon_percent_of_heat_carrying_phonons_scattering": 6, "tunnelling_percent_of_conductivity": 6}, "ground_state": {"method": "r²SCAN+U", "program": "dft", "energy_above_hull_meV_per_atom": 8, "magnetic_order": "antiferromagnetic"}, "notes_on_the_results": {"notes": ["The forces are those of the antiferromagnetic state that was calculated, at 0 K. Its spins then have less symmetry than the crystal, so the fit averages the force constants over their domains, and misses the harmonic forces by 1.9%. Heat that the spins carry is left out, and so is their scattering of phonons. That scattering would lower the lattice's part, above all where the spins are disordered. In our test at 300 K, MnF₂, MnO and MnTe, and NiO and Fe₂O₃ with a U, came out at 0.7 to 1.4 times their measured conductivities, but Cr₂O₃ at 3.4 times.", "The conductivity would be 6% higher without four-phonon scattering, and 1% higher in the relaxation-time approximation.", "Our own correction for the longest sound waves, which phono3py's mesh samples poorly, gives 13% of the conductivity.", "The grains' walls are taken to scatter every phonon. The conductivity in grains includes 0.64 W/(m K) of tunnelling, which was calculated again with the walls' scattering added to the modes' widths. The values by axis within one grain include tunnelling.", "Tunnelling isn't calculated again for the mean values without four-phonon scattering and with one isotope of each element, but is held at 0.63 W/(m K).", "By the fitted force constants, the lowest optical mode at Γ is 124 cm⁻¹, moving the atoms mostly perpendicular to c, with 65% of its kinetic energy on Sb and 23% on Fe; and the lowest mode of the waves that double the cell, at Z, is 79 cm⁻¹, moving the atoms mostly perpendicular to c, with 42% of its kinetic energy on Sb, 22% on O, 22% on Fe and 15% on Mn. A mode can be low because its atoms are heavy, so these shares needn't show which atom is held most loosely.", "A separate calculation of its harmonic spectrum, by frozen waves, found no imaginary mode at its own wavevectors."]}, "run_times": {"this_property": ["Drawing of randomly displaced supercells: 3 s on 4 vCPUs (AMD EPYC).", "r²SCAN+U single point, 44 runs (spin-polarised): from 44 s (144 atoms, 4 k-points) to 8.1 min (180 atoms, 2×2×2 k-mesh) on 16 vCPUs, summing to 76 min.", "PBEsol+U single point (36 atoms, 24 k-points, spin-polarised): 33 s on 4 vCPUs (AMD EPYC).", "PBEsol+U single point (36 atoms, 96 k-points, spin-polarised): 37 s on 16 vCPUs (AMD EPYC).", "PBEsol+U relaxation (36 atoms, 24 k-points, spin-polarised, 6 steps): 33 s on 16 vCPUs (AMD EPYC).", "PBEsol+U single point with band energies, 2 runs (36 atoms, 96 k-points, spin-polarised): 50 s (bands at 15 k-points) and 57 s (bands at 67 k-points) on 16 vCPUs (AMD EPYC).", "PBEsol+U DFPT permittivity and Born charges with their ground state (36 atoms, 72 k-points, further k-points of its own for the field's response, spin-polarised): 2.3 min on 16 vCPUs (AMD EPYC).", "phono3py and FourPhonon, phonon Boltzmann transport with three-phonon scattering and randomly sampled four-phonon processes, after a fit of force constants to given forces (18 atoms, 405 three-phonon q-points): 4.1 min on 16 vCPUs (AMD EPYC).", "Together these used 23 vCPU-hours."]}}